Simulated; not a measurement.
{"formula": "SrCu2F8", "space_group": "I422", "property": "Seebeck coefficient against doping and temperature", "of": {"carriers": "electrons"}, "method": {"name": "Boltzmann equation at a constant relaxation time, on r²SCAN's bands with spin–orbit coupling", "program": "The DFT code and BoltzTraP2 26.3.1", "known_error": "In our only tests with gaps over 1 eV in r²SCAN, on three oxides and TiCoSb, whose gaps reach 2.2 eV, it fell short of all 14 measured coefficients, typically by a third."}, "notes": ["BoltzTraP2 interpolated the bands from 36 k-points that symmetry leaves distinct, and misses further points near the edges by about 2 meV.", "Each mass is that of one parabolic band with as many electrons and the same conductivity or Seebeck coefficient.", "The values without an axis are for grains of all orientations side by side.", "While one sign of carrier conducts, the coefficient depends on how the relaxation time changes with energy, and not on its length. The second set of values has scattering in proportion to the density of states, which in doped crystals missed measurements by more, nearly always falling short, and sometimes had the wrong sign.", "Doping only moves the Fermi level in the static crystal's bands, which is crude at 10²¹ per cm³. Phonon drag and polarons are left out, and whether the crystal can be so doped or so heated isn't calculated.", "The remaining notes are on the crystal's structure and ground state.", "In our tests on oxides and fluorides of Cu or Ag that is beyond divalent, the gap in r²SCAN was typically 45 to 65% narrower than HSE06's, which may itself be too wide."], "caution": "Some of these results are doubtful; see the notes after them.", "structure": {"cell": {"a": 5.426, "c": 10.891}, "sites": [["Sr", "2a", 0, 0, 0], ["Cu", "4d", 0, 0.5, 0.25], ["F", "16k", 0.1596, 0.3334, 0.8626]], "relaxed_in": "r²SCAN", "starting_structure": "a calculated one, made by putting other elements into a structure from the Materials Project or the Crystallography Open Database and relaxing it with the learned potential PET-OMat"}, "values": {"net_doping_per_cm3": [1e+18, 1e+19, 1e+20, 1e+21], "seebeck_coefficient_microvolt_per_K": {"300 K": [-751, -553, -355, -160], "600 K": [-816, -618, -419, -221], "900 K": [-839, -643, -444, -245]}, "seebeck_coefficient_with_scattering_by_density_of_states_microvolt_per_K": {"300 K": [-700, -502, -305, -112], "600 K": [-778, -580, -381, -183], "900 K": [-811, -615, -417, -217]}, "seebeck_coefficient_by_axis_microvolt_per_K": {"a": {"300 K": [-769, -571, -373, -181], "600 K": [-827, -629, -430, -231], "900 K": [-841, -648, -450, -249]}, "c": {"300 K": [-740, -542, -343, -146], "600 K": [-808, -609, -411, -213], "900 K": [-837, -639, -440, -241]}}, "conductivity_over_relaxation_time_1e18_per_ohm_m_s": {"300 K": [0.0039, 0.039, 0.39, 3.3], "600 K": [0.0018, 0.018, 0.18, 1.6], "900 K": [0.0011, 0.011, 0.11, 1.1]}, "conductivity_over_relaxation_time_by_axis_1e18_per_ohm_m_s": {"a": {"300 K": [0.0023, 0.023, 0.22, 2.0], "600 K": [0.0012, 0.012, 0.12, 1.1], "900 K": [0.00078, 0.0077, 0.077, 0.72]}, "c": {"300 K": [0.0072, 0.072, 0.71, 5.9], "600 K": [0.0031, 0.031, 0.3, 2.7], "900 K": [0.0019, 0.019, 0.18, 1.7]}}, "undoped_seebeck_coefficient_microvolt_per_K": {"900 K": -120}, "undoped_seebeck_coefficient_with_scattering_by_density_of_states_microvolt_per_K": {"900 K": -220}, "undoped_seebeck_coefficient_by_axis_microvolt_per_K": {"a": {"900 K": 285}, "c": {"900 K": -944}}, "undoped_conductivity_over_relaxation_time_1e18_per_ohm_m_s": {"900 K": 8e-05}, "undoped_conductivity_over_relaxation_time_by_axis_1e18_per_ohm_m_s": {"a": {"900 K": 8.1e-05}, "c": {"900 K": 7.9e-05}}, "undoped_carriers_of_each_sign_per_cm3": {"900 K": 4e+16}, "fermi_level_above_the_conduction_band_bottom_eV": {"300 K": [-0.17, -0.11, -0.05, 0.01], "600 K": [-0.41, -0.29, -0.18, -0.05], "900 K": [-0.67, -0.49, -0.31, -0.13]}, "conductivity_mass_in_electron_masses": {"300 K": [7.2, 7.2, 7.3, 8.5], "600 K": [15, 15, 16, 17], "900 K": [25, 25, 25, 27]}, "seebeck_mass_in_electron_masses": {"300 K": [7.4, 7.4, 7.3, 6.7], "600 K": [6.1, 6.1, 6.1, 5.8], "900 K": [4.9, 4.9, 4.9, 4.7]}, "highest_power_factor_over_relaxation_time_1e10_W_per_m_K2_s": {"300 K": 8.8, "600 K": 8.0, "900 K": 6.3}, "doping_at_that_power_factor_per_cm3": {"300 K": 7e+20, "600 K": 1e+21, "900 K": 1e+21}, "seebeck_coefficient_at_that_power_factor_microvolt_per_K": {"300 K": -189, "600 K": -221, "900 K": -245}, "gap_of_these_bands_eV": 1.85}, "ground_state": {"method": "r²SCAN", "program": "dft", "energy_above_hull_meV_per_atom": 61, "magnetic_order": "none"}, "notes_on_the_results": {"notes": ["The electrons are so heavy that they may hop rather than move in bands, which the calculation assumes.", "The bands have a gap of 1.85 eV, against a gap of 1.87 eV without spin–orbit coupling.", "Within 0.3 eV of their bottom, the conduction bands have minima at the zone-boundary point k = (0.5, 0.5, 0) (2 valleys) and at the zone-boundary point k = (0.5, 0, 0.5) (one valley, 0.13 eV higher). Here k is in the reciprocal axes of the conventional cell. Valleys with a barrier of under 15 meV between them count as one.", "The undoped values hang on the gap, and the coefficient above all on the assumption that electrons and holes have the same relaxation time. At 900 K they hold only for a perfect crystal, since a real one's defects can outnumber so few carriers. At 900 K the coefficient can be tens of μV/K off, since the sums count no state over 18 kT from the Fermi level. At 300 and 600 K the gap is too wide for the sums to give them.", "The highest power factor is sought among the dopings of 10¹⁷ to 10²¹ per cm³ that give the coefficient the carriers' own sign, and leave the Fermi level within 0.5 eV of the gap. At 600 and 900 K it is still rising at one of those limits.", "The remaining notes are on the crystal's structure and ground state.", "Another structure of this formula, one from Alexandria in space group C2, lies 7 meV per atom below the crystal."]}, "run_times": {"this_property": ["r²SCAN+SOC single point with band energies, 2 runs (11 atoms, 75 k-points): 11 s (bands at 30 k-points) and 14 s (bands at 46 k-points) on 16 vCPUs (AMD EPYC).", "BoltzTraP2, band interpolation and Boltzmann transport (11 atoms, 32 bands, 36 irreducible k-points): 13 s on 4 vCPUs (AMD EPYC).", "BoltzTraP2, band interpolation and search for valleys (11 atoms, 32 bands, 36 irreducible k-points): 4 s on 4 vCPUs (AMD EPYC).", "Together these used 7.8 vCPU-minutes."]}}